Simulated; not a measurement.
{"formula": "CrTiN2", "space_group": "R-3m", "property": "electric field gradients and quadrupole couplings", "method": {"name": "r²SCAN", "program": "dft", "known_error": "In our tests on 74 crystals, none a known magnet or with a U, 83 quadrupole couplings lay typically 10% from the measured ones, but small ones can be far off, and in four salts with nearly degenerate d orbitals Fe's Mössbauer splittings were mostly 1.6 to 3 times too large."}, "notes": ["The gradients are for atoms at rest. Vzz is the tensor's principal value of largest size. A coupling is the size of eQVzz/h, for the isotope's tabulated quadrupole moment Q (Stone, IAEA, INDC(NDS)-0833, 2021).", "The gradients are those of the magnetic state, whose order, uneven filling of the orbitals or slight distortion can give a site a gradient or an asymmetry that the structure's symmetry forbids. Where it makes a site's atoms differ, the largest is given. An NQR line leaves out the hyperfine field of that order, which would split it.", "The remaining notes are on the crystal's structure and ground state.", "r²SCAN can give a metal moments that are too large, or that the real one lacks, and can choose the wrong order."], "caution": "Some of these results are doubtful; see the notes after them.", "values": {"sites": {"Cr": {"Vzz_1e21_V_per_m2": 1.86, "asymmetry": 0.0, "isotope": "53Cr", "quadrupole_coupling_size_MHz": 6.76, "highest_NQR_line_MHz": 3.38}, "Ti": {"Vzz_1e21_V_per_m2": 0.13, "asymmetry": 0.0, "isotope": "49Ti", "quadrupole_coupling_size_MHz": 0.748, "highest_NQR_line_MHz": 0.16}, "N": {"Vzz_1e21_V_per_m2": -0.06, "asymmetry": 0.0, "Vzz_axis": "along c", "isotope": "14N", "quadrupole_coupling_size_MHz": 0.027, "highest_NQR_line_MHz": 0.021}}}, "structure": {"cell": {"a": 2.993, "c": 14.196}, "sites": [["Cr", "3a", 0, 0, 0], ["Ti", "3b", 0, 0, 0.5], ["N", "6c", 0, 0, 0.252]], "relaxed_in": "r²SCAN", "starting_structure": "a calculated one from the Materials Project"}, "ground_state": {"method": "r²SCAN", "program": "dft", "energy_above_hull_meV_per_atom": 29, "magnetic_order": "ferrimagnetic"}, "notes_on_the_results": {"notes": ["By Löwdin's projections, N's p orbital along the axis of Vzz holds 1.44 electrons, and the two across it 1.45 each on average. These counts move charge from anions to cations, so they compare only between sites with like neighbours, and to about 0.03 electron. In our tests an imbalance of under 0.2 electron followed the gradient poorly.", "At Cr and Ti, a coarser mesh of k-points may change the gradient by up to a quarter, or by 0.04 × 10²¹ V/m² where it is small."]}, "run_times": {"this_property": ["r²SCAN single point with electric field gradients, 2 runs (4 atoms, spin-polarised): 22 s (10,976 k-points) and 44 s (27,436 k-points) on 16 vCPUs (AMD EPYC).", "r²SCAN single point (4 atoms, 6,125 k-points, spin-polarised): 18 s on 16 vCPUs (AMD EPYC).", "Together these used 22 vCPU-minutes."]}}